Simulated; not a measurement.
{"formula": "Cd3PI2Cl", "space_group": "Pm", "property": "orbital make-up of the electronic states", "method": {"name": "r²SCAN+rVV10, with Löwdin's projections of the states", "program": "our DFT code", "known_error": "In our tests on 61 crystals, our DFT code and VASP agreed within 0.05 eV on a centre and 1 point on a share nine times in ten, but another choice of orbitals often changes a share by 10 to 60% of itself, and typically moves a centre by 0.1 eV, or by 0.3 for an early metal's d and 0.7 for a metal's p."}, "notes": ["Our DFT code projects the states on free atoms' orbitals, made orthogonal by Löwdin's method, and our own script averages over energy, so counts and shares are approximate.", "A shell's centre is the mean energy of the middle 80% of its filled states, over all its element's atoms, and its marks are the means around their 10% and 90% points. Its count includes its share of the bonds, so a formally empty shell has one too.", "In our tests against measurement (in arXiv:1505.05245 and arXiv:2007.11150), r²SCAN put the d states of Zn and Cd 1.6 to 3.2 eV too high.", "Energies are from the valence-band top, and states are counted down to −17 eV. A shell may have gaps between its marks, so its centre is a mean and needn't be a level. Weight in a distant band can pull a mark far out, and the centre too.", "The shares of the highest filled and the lowest empty state are means over any states that are degenerate with them. Those within 0.3 eV can differ, since a flatter band nearby can outweigh that state.", "These states are calculated without spin–orbit coupling, which would split I 5p.", "The remaining notes are on the crystal's structure and ground state.", "The gap in r²SCAN+rVV10 is typically 20 to 30% too narrow, by our tests."], "caution": "Some of these results are doubtful; see the notes after them.", "structure": {"cell": {"a": 7.01, "b": 4.387, "c": 7.591, "beta": 91.53}, "sites": [["Cd", "1a", 0, 0, 0], ["Cd", "1a", 0.4551, 0, 0.7277], ["Cd", "1b", -0.0053, 0.5, 0.58], ["P", "1a", 0.1031, 0, 0.6922], ["I", "1a", 0.6107, 0, 0.0746], ["I", "1b", 0.1423, 0.5, 0.2165], ["Cl", "1b", 0.6102, 0.5, 0.5875]], "relaxed_in": "r²SCAN+rVV10", "starting_structure": "a calculated one, made by putting other elements into a structure from the Materials Project or the Crystallography Open Database and relaxing it with the learned potential PET-OMat"}, "values": {"filled_shells": {"Cd 4d": {"electrons_per_atom": 10.0, "centre_eV": -8.12, "lower_mark_eV": -8.4, "upper_mark_eV": -7.7}, "P 3p": {"electrons_per_atom": 4.6, "centre_eV": -1.51, "lower_mark_eV": -5.0, "upper_mark_eV": -0.5}, "I 5p": {"electrons_per_atom": 5.6, "centre_eV": -2.15, "lower_mark_eV": -4.0, "upper_mark_eV": -0.9}, "Cl 3p": {"electrons_per_atom": 5.7, "centre_eV": -3.48, "lower_mark_eV": -4.8, "upper_mark_eV": -2.1}}, "shares_within_0.3_eV_of_the_valence_band_top_percent": {"P 3p": 72, "I 5p": 15, "Cd 4d": 5, "Cl 3p": 1, "the rest": 6}, "shares_within_0.3_eV_of_the_conduction_band_bottom_percent": {"I 5p": 10, "P 3p": 5, "Cl 3p": 2, "the rest": 83}, "shares_of_the_highest_filled_state_percent": {"P 3p": 81, "I 5p": 7, "Cd 4d": 6, "Cl 3p": 2, "the rest": 4}, "shares_of_the_lowest_empty_state_percent": {"I 5p": 9, "P 3p": 2, "Cl 3p": 1, "the rest": 88}}, "ground_state": {"method": "r²SCAN+rVV10", "program": "our DFT code", "energy_above_hull_meV_per_atom": 44, "magnetic_order": "none"}, "notes_on_the_results": {"notes": ["The rest of the states lies in shells that aren't named, such as most elements' outer s, or in no orbital, as between the atoms. At the conduction-band bottom it is so large that the named shells are a poor description. Most metals' empty p shells aren't projected on, so their neighbours' counts and shares take in part of that weight."]}, "run_times": {"this_property": ["Our DFT code, r²SCAN+rVV10 single point with density of states (7 atoms, 96 k-points, 832-point k-mesh for the density of states): 52 s on 16 vCPUs (Intel Xeon)."]}}